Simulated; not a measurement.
{"formula": "Pd7Ag3", "space_group": "C2/m", "property": "electric field gradients and quadrupole couplings", "method": {"name": "r²SCAN", "program": "our DFT code", "known_error": "In our tests on 74 crystals, none a known magnet or with a U, 83 quadrupole couplings lay typically 10% from the measured ones, but small ones can be far off, and in four salts with nearly degenerate d orbitals Fe's Mössbauer splittings were mostly 1.6 to 3 times too large."}, "notes": ["The gradients are for atoms at rest. Vzz is the tensor's principal value of largest size. A coupling is the size of eQVzz/h, for the isotope's tabulated quadrupole moment Q (Stone, IAEA, INDC(NDS)-0833, 2021). A site's number counts its element's sites in the structure's order.", "The gradients are those of the magnetic state, whose order, uneven filling of the orbitals or slight distortion can give a site a gradient or an asymmetry that the structure's symmetry forbids. Where it makes a site's atoms differ, the largest is given. An NQR line leaves out the hyperfine field of that order, which would split it."], "caution": "Some of these results are doubtful; see the notes after them.", "structure": {"cell": {"a": 14.369, "b": 3.917, "c": 5.623, "beta": 100.52}, "sites": [["Pd", "2a", 0, 0, 0], ["Pd", "4i", 0.1994, 0, 0.5952], ["Pd", "4i", 0.4002, 0, 0.703], ["Pd", "4i", 0.4008, 0, 0.204], ["Ag", "2c", 0, 0, 0.5], ["Ag", "4i", 0.1994, 0, 0.0988]], "relaxed_in": "r²SCAN", "starting_structure": "a calculated one from the Alexandria database"}, "values": {"sites": {"Pd1": {"Vzz_1e21_V_per_m2": 2.42, "asymmetry": 0.26, "Vzz_axis": "along b", "isotope": "105Pd", "quadrupole_coupling_size_MHz": 38.7, "highest_NQR_line_MHz": 11.4}, "Pd2": {"Vzz_1e21_V_per_m2": -2.9, "asymmetry": 0.55, "Vzz_axis": "at 87° to its shortest bond (to Pd)", "isotope": "105Pd", "quadrupole_coupling_size_MHz": 46.4, "highest_NQR_line_MHz": 13.2}, "Pd3": {"Vzz_1e21_V_per_m2": 2.19, "asymmetry": 0.94, "Vzz_axis": "at 80° to its shortest bond (to Ag)", "isotope": "105Pd", "quadrupole_coupling_size_MHz": 34.9, "highest_NQR_line_MHz": 9.31}, "Pd4": {"Vzz_1e21_V_per_m2": -3.01, "asymmetry": 0.63, "Vzz_axis": "at 46° to its shortest bond (to Ag)", "isotope": "105Pd", "quadrupole_coupling_size_MHz": 48.1, "highest_NQR_line_MHz": 13.5}, "Ag1": {"Vzz_1e21_V_per_m2": -0.25, "asymmetry": 0.12}, "Ag2": {"Vzz_1e21_V_per_m2": -0.67, "asymmetry": 0.36}}}, "ground_state": {"method": "r²SCAN", "program": "our DFT code", "energy_above_hull_meV_per_atom": 13, "magnetic_order": "ferromagnetic", "kind_of_order_is_decided_in_this_method": false}, "notes_on_the_results": {"notes": ["By Löwdin's projections, Pd1's d orbitals hold 9.37 electrons, and dxy + dx²−y² − (dxz + dyz)/2 − dz² is +0.08, with z along the axis of Vzz; Pd2's d orbitals hold 9.40 electrons, and dxy + dx²−y² − (dxz + dyz)/2 − dz² is −0.08, with z along the axis of Vzz; Pd4's d orbitals hold 9.40 electrons, and dxy + dx²−y² − (dxz + dyz)/2 − dz² is −0.08, with z along the axis of Vzz. These counts move charge from anions to cations, so they compare only between sites with like neighbours, and to about 0.03 electron. A positive imbalance makes Vzz more positive, but uneven p orbitals, which aren't counted, often outweigh it.", "The gradient at Pd1, Pd2, Pd3 and Pd4 is what is left of large parts that cancel. In our repeats of gradients over 0.3 × 10²¹ V/m² that passed our other checks, our DFT code's and VASP's sizes differed by over a quarter at 3 of 36 sites of Pd and 12 of 55 of Pt.", "At Ag1 and Ag2, a coarser mesh of k-points may change the gradient by up to a quarter, or by 0.04 × 10²¹ V/m² where it is small.", "Where the asymmetry is near 1, Vzz's sign and axis say little.", "The remaining notes are on the crystal's structure and ground state.", "The magnetic order is undecided, since the lowest states are too close to rank with confidence. DFT often gives a metal weak moments that the real one lacks, so this one's may not be real."]}, "run_times": {"this_property": ["Our DFT code, r²SCAN single point with electric field gradients, 2 runs (10 atoms, spin-polarised): 2.2 min (1,200 k-points) and 3.7 min (2,880 k-points) on 16 vCPUs (AMD EPYC).", "Our DFT code, r²SCAN single point (10 atoms, 648 k-points, spin-polarised): 78 s on 16 vCPUs (AMD EPYC).", "Together these used 1.9 vCPU-hours."]}}